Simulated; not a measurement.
{"series": "recombinative desorption, as the top layers change (reaction: H* + H* → H₂(g); crystal: Ge; face: (001)-2×1; cover of the other sites: none; site: the two atoms of one dimer)", "what_changes": "the top layers", "about": "These values are gathered from the members' own records, and the series may have further members that aren't given here. A pair of members is compared in the methods that have both. The methods disagree on it if two put it in opposite orders, each by more than any stated margin, and it's otherwise too close to tell if one is within that margin. Signs are counted likewise. A percentage is null where the mean size is within the margin. Agreement between methods doesn't show that they're right.", "quantities": [{"quantity": "the barrier from the lowest earlier minimum on the surface to the saddle, in eV", "methods_and_checks": ["Plane-wave PAW DFT on slabs in the DFT code, with no zero-point terms. A learned potential proposed the structures, r²SCAN+rVV10 converged them, and any other method is a single point on those. This sort of step missed our check against measurements. Against 6 measured barriers to the desorption of H₂ from Si, Ge and diamond, and of HCl and HBr from Ge, with zero-point terms added and the lowest of our mechanisms for each, r²SCAN+rVV10 was off by 0.33 eV on average (15% of their mean size), and too high in 4. On the same structures the error was 0.34 eV (15%) in HSE06-D3(BJ), 0.43 eV (19%) in rev-vdW-DF2, 0.49 eV (21%) in RPBE. Of 8 differences over 0.3 eV between those cases, r²SCAN+rVV10 had the right sign in 8, and was off by 0.63 eV (39%) on average. Most of the references rest on desorption peaks with an assumed prefactor, and are uncertain by about 15%. The largest misses, on diamond, are each for one mechanism. RPBE has no dispersion term, so can put a state that dispersion binds, as it does a large adsorbed molecule, far too high. The methods' agreement is therefore also counted without it."], "members": [{"member": "the crystal's own, at the two atoms of one dimer (Ge–H and Ge–H)", "note": "Its own record lists a doubt.", "r²SCAN+rVV10": 1.97, "HSE06-D3(BJ)": 1.98, "rev-vdW-DF2": 1.7, "RPBE": 1.74}, {"member": "with its top layer of Si, at the two atoms of one dimer (Si–H and Si–H)", "r²SCAN+rVV10": 2.48, "HSE06-D3(BJ)": 2.44, "rev-vdW-DF2": 2.27, "RPBE": 2.28}], "agreement": {"margin": 0.03, "all methods but RPBE": {"on_each_member's_sign": {"agree": 2, "disagree": 0}, "on_each_pair's_order": {"agree": 1, "disagree": 0}}, "all methods": {"on_each_member's_sign": {"agree": 2, "disagree": 0}, "on_each_pair's_order": {"agree": 1, "disagree": 0}}, "HSE06-D3(BJ) against r²SCAN+rVV10": {"on_each_member's_sign": {"agree": 2, "disagree": 0}, "on_each_pair's_order": {"agree": 1, "disagree": 0}, "mean_difference": -0.015, "mean_absolute_difference_as_percent_of_the_mean_size": 1.1, "mean_absolute_difference_in_changes_between_members_as_percent_of_their_mean_size": 9.8}, "rev-vdW-DF2 against r²SCAN+rVV10": {"on_each_member's_sign": {"agree": 2, "disagree": 0}, "on_each_pair's_order": {"agree": 1, "disagree": 0}, "mean_difference": -0.24, "mean_absolute_difference_as_percent_of_the_mean_size": 10.8, "mean_absolute_difference_in_changes_between_members_as_percent_of_their_mean_size": 11.8}, "RPBE against r²SCAN+rVV10": {"on_each_member's_sign": {"agree": 2, "disagree": 0}, "on_each_pair's_order": {"agree": 1, "disagree": 0}, "mean_difference": -0.215, "mean_absolute_difference_as_percent_of_the_mean_size": 9.7, "mean_absolute_difference_in_changes_between_members_as_percent_of_their_mean_size": 5.9}}}, {"quantity": "the largest rise on the whole way from the reactants to the products, any desorption included, in eV", "methods_and_checks": ["Plane-wave PAW DFT on slabs in the DFT code, with no zero-point terms. A learned potential proposed the structures, r²SCAN+rVV10 converged them, and any other method is a single point on those. This sort of step missed our check against measurements. Against 6 measured barriers to the desorption of H₂ from Si, Ge and diamond, and of HCl and HBr from Ge, with zero-point terms added and the lowest of our mechanisms for each, r²SCAN+rVV10 was off by 0.33 eV on average (15% of their mean size), and too high in 4. On the same structures the error was 0.34 eV (15%) in HSE06-D3(BJ), 0.43 eV (19%) in rev-vdW-DF2, 0.49 eV (21%) in RPBE. Of 8 differences over 0.3 eV between those cases, r²SCAN+rVV10 had the right sign in 8, and was off by 0.63 eV (39%) on average. Most of the references rest on desorption peaks with an assumed prefactor, and are uncertain by about 15%. The largest misses, on diamond, are each for one mechanism. RPBE has no dispersion term, so can put a state that dispersion binds, as it does a large adsorbed molecule, far too high. The methods' agreement is therefore also counted without it."], "members": [{"member": "the crystal's own, at the two atoms of one dimer (Ge–H and Ge–H)", "note": "Its own record lists a doubt.", "r²SCAN+rVV10": 1.97, "HSE06-D3(BJ)": 1.98, "rev-vdW-DF2": 1.7, "RPBE": 1.74}, {"member": "with its top layer of Si, at the two atoms of one dimer (Si–H and Si–H)", "r²SCAN+rVV10": 2.48, "HSE06-D3(BJ)": 2.44, "rev-vdW-DF2": 2.27, "RPBE": 2.28}], "agreement": {"margin": 0.03, "all methods but RPBE": {"on_each_member's_sign": {"agree": 2, "disagree": 0}, "on_each_pair's_order": {"agree": 1, "disagree": 0}}, "all methods": {"on_each_member's_sign": {"agree": 2, "disagree": 0}, "on_each_pair's_order": {"agree": 1, "disagree": 0}}, "HSE06-D3(BJ) against r²SCAN+rVV10": {"on_each_member's_sign": {"agree": 2, "disagree": 0}, "on_each_pair's_order": {"agree": 1, "disagree": 0}, "mean_difference": -0.015, "mean_absolute_difference_as_percent_of_the_mean_size": 1.1, "mean_absolute_difference_in_changes_between_members_as_percent_of_their_mean_size": 9.8}, "rev-vdW-DF2 against r²SCAN+rVV10": {"on_each_member's_sign": {"agree": 2, "disagree": 0}, "on_each_pair's_order": {"agree": 1, "disagree": 0}, "mean_difference": -0.24, "mean_absolute_difference_as_percent_of_the_mean_size": 10.8, "mean_absolute_difference_in_changes_between_members_as_percent_of_their_mean_size": 11.8}, "RPBE against r²SCAN+rVV10": {"on_each_member's_sign": {"agree": 2, "disagree": 0}, "on_each_pair's_order": {"agree": 1, "disagree": 0}, "mean_difference": -0.215, "mean_absolute_difference_as_percent_of_the_mean_size": 9.7, "mean_absolute_difference_in_changes_between_members_as_percent_of_their_mean_size": 5.9}}}, {"quantity": "the reaction energy, in eV", "methods_and_checks": ["Plane-wave PAW DFT on slabs in the DFT code, with no zero-point terms. A learned potential proposed the structures, r²SCAN+rVV10 converged them, and any other method is a single point on those. This sort of step missed our check against measurements. Against 6 measured barriers to the desorption of H₂ from Si, Ge and diamond, and of HCl and HBr from Ge, with zero-point terms added and the lowest of our mechanisms for each, r²SCAN+rVV10 was off by 0.33 eV on average (15% of their mean size), and too high in 4. On the same structures the error was 0.34 eV (15%) in HSE06-D3(BJ), 0.43 eV (19%) in rev-vdW-DF2, 0.49 eV (21%) in RPBE. Of 8 differences over 0.3 eV between those cases, r²SCAN+rVV10 had the right sign in 8, and was off by 0.63 eV (39%) on average. Most of the references rest on desorption peaks with an assumed prefactor, and are uncertain by about 15%. The largest misses, on diamond, are each for one mechanism. RPBE has no dispersion term, so can put a state that dispersion binds, as it does a large adsorbed molecule, far too high. The methods' agreement is therefore also counted without it."], "members": [{"member": "the crystal's own, at the two atoms of one dimer (Ge–H and Ge–H)", "note": "Its own record lists a doubt.", "r²SCAN+rVV10": 1.23, "HSE06-D3(BJ)": 1.2, "rev-vdW-DF2": 0.82, "RPBE": 0.68}, {"member": "with its top layer of Si, at the two atoms of one dimer (Si–H and Si–H)", "r²SCAN+rVV10": 2.12, "HSE06-D3(BJ)": 2.05, "rev-vdW-DF2": 1.76, "RPBE": 1.64}], "agreement": {"margin": 0.03, "all methods but RPBE": {"on_each_member's_sign": {"agree": 2, "disagree": 0}, "on_each_pair's_order": {"agree": 1, "disagree": 0}}, "all methods": {"on_each_member's_sign": {"agree": 2, "disagree": 0}, "on_each_pair's_order": {"agree": 1, "disagree": 0}}, "HSE06-D3(BJ) against r²SCAN+rVV10": {"on_each_member's_sign": {"agree": 2, "disagree": 0}, "on_each_pair's_order": {"agree": 1, "disagree": 0}, "mean_difference": -0.05, "mean_absolute_difference_as_percent_of_the_mean_size": 3.0, "mean_absolute_difference_in_changes_between_members_as_percent_of_their_mean_size": 4.5}, "rev-vdW-DF2 against r²SCAN+rVV10": {"on_each_member's_sign": {"agree": 2, "disagree": 0}, "on_each_pair's_order": {"agree": 1, "disagree": 0}, "mean_difference": -0.385, "mean_absolute_difference_as_percent_of_the_mean_size": 23.0, "mean_absolute_difference_in_changes_between_members_as_percent_of_their_mean_size": 5.6}, "RPBE against r²SCAN+rVV10": {"on_each_member's_sign": {"agree": 2, "disagree": 0}, "on_each_pair's_order": {"agree": 1, "disagree": 0}, "mean_difference": -0.515, "mean_absolute_difference_as_percent_of_the_mean_size": 30.7, "mean_absolute_difference_in_changes_between_members_as_percent_of_their_mean_size": 7.9}}}]}